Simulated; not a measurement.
{"formula": "CaCoNiB2", "space_group": "I-4m2", "property": "optical response and colour of a metal", "method": {"name": "r²SCAN", "program": "dft", "known_error": "In our tests on 21 metals, its reflectance near 633 nm missed the measured one by 4 percentage points in the median, but by 19 to 28 in copper, TiN and AuAl₂, and in an earlier test by 38 in VN."}, "notes": ["The spectrum is that of independent particles, without local fields or spin–orbit coupling. The free electrons' damping isn't calculated, but taken as 0.1 eV. The transitions between bands are smeared by 0.1 eV, and their lifetimes, which would smooth peaks and dips, are left out.", "A reflectance is a flat surface's at normal incidence, and the colour is that of its mirror reflection in daylight. They and ε are means over polarisations. The film is free-standing and has that mean ε, and the sunlight is AM1.5G. The sphere is far smaller than the wavelength, and a value for a range is a mean over photon energy. The dip is the lowest clear local minimum from 390 to 750 nm, and its place is only rough.", "The lowest plasmon is taken as the first energy at which ε₁ rises through zero with an ε₂ under 2, or under 5 if that zero is sharp. The strongest peak of energy loss can lie far higher. Over 8 eV ε₁ often grazes zero, so the plasmon can be many eV wide, and another zero could have counted. Its energy hasn't been tested against measurement.", "The remaining notes are on the crystal's structure and ground state.", "r²SCAN puts the magnetic metals Cr, Fe and Co too low in energy beside many of their compounds, so one that has been made can seem unstable, most of all where that element is among its competing phases."], "structure": {"cell": {"a": 3.494, "c": 10.032}, "sites": [["Ca", "2a", 0, 0, 0], ["Co", "2c", 0, 0.5, 0.25], ["Ni", "2d", 0, 0.5, 0.75], ["B", "4e", 0, 0, 0.3417]], "relaxed_in": "r²SCAN", "starting_structure": "a calculated one from the Alexandria database"}, "values": {"unscreened_plasma_energy_of_free_electrons_eV": 4.11, "least_unscreened_plasma_energy_over_polarisations_eV": 3.8, "polarisation_of_plasmon_and_onset": "along c", "lowest_plasmon_eV": 11.99, "interband_onset_eV": null, "reflectance_percent": {"450 nm": 37, "550 nm": 49, "633 nm": 49, "650 nm": 51}, "permittivity_at_633_nm": {"ε1": -1.4, "ε2": 14}, "dip_in_reflectance": {"wavelength_nm": 410, "reflectance_percent": 33}, "interband_ε2": {"0.5 eV": 31, "0.75 eV": 20, "1 eV": 15, "1.25 eV": 16, "1.5 eV": 22, "2 eV": 14, "3 eV": 8.5, "5 eV": 5.6}, "plasmonic_quality_−ε1/ε2_at_633_nm": 0.1, "colour_CIELAB": {"L*": 74, "a*": -2, "b*": 12, "C*": 12}, "sunlight_absorbed_by_an_opaque_piece_percent": 49, "daylight_through_a_10_nm_film_percent": 34, "width_of_hyperbolic_range_eV": 0.0, "absorption_of_a_small_sphere_in_water_um2_per_um3": {"400 to 700 nm": 21, "700 to 1350 nm": 7.9}, "mean_interband_ε2_from_800_to_2500_nm": 19}, "ground_state": {"method": "r²SCAN", "program": "dft", "energy_above_hull_meV_per_atom": 48, "magnetic_order": "none"}, "notes_on_the_results": {"notes": ["The free electrons' plasma energy is 4.11 eV (3.8 across c and 4.7 along c). The plasmon is given for light polarised along c, where the crystal conducts best. That polarisation's ε₁ first rises through zero at 1.38 eV, but with an ε₂ of 8.3 that is too damped to count as a plasmon. The lowest zero that is sharp, or has little loss, is the plasmon at 11.99 eV.", "Up to 8 eV, the mean ε₂ of the transitions between bands has local peaks of 23 at 1.6 eV, 11 at 3.4 eV and 6.4 at 6.0 eV. For light polarised along c, the ε₂ of the transitions between bands is already over 1 at 0.3 eV, the lowest energy that is looked at, so no onset is given. A clear window, in which it stays under 1 just above the plasmon, is looked for only where the plasmon lies under 5 eV.", "At 633 nm, by axis, ε is −2.0 + 17i across c and −0.28 + 8.4i along c. Depending on the polarisation, it reflects 54% across c and 40% along c, a contrast of 14 points.", "Between 0.5 and 5 eV, a small sphere of it in water absorbs with its most prominent peak at 2.64 eV, where its cross-section for each volume is 26 μm² per μm³ and ε is 0.19 + 4.3i. By 5 eV that cross-section has risen further, to 78. The sphere's plasmon needs ε₁ near −3.5 and a small ε₂.", "From 3.32 eV to 5.80 eV, ε₁ is negative for one polarisation and positive for another, and that is the widest of several such stretches. But to count as hyperbolic it has to be larger in size than ε₂ in both, and no such range is 0.05 eV wide. Within that stretch it comes nearest at 4.64 eV, where ε is −2.4 + 6.1i across c and 3.1 + 7.4i along c."]}, "run_times": {"this_property": ["r²SCAN single point with independent-particle optics (5 atoms, 972 k-points, 486-point k-mesh for the optics, 63 bands, k·p interpolation between the k-points): 45 s on 4 vCPUs (AMD EPYC)."]}}